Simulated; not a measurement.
{"formula": "V6FeRh", "space_group": "Cmmm", "property": "orbital make-up of the electronic states", "method": {"name": "r²SCAN, with Löwdin's projections of the states", "program": "our DFT code", "known_error": "In our tests on 61 crystals, our DFT code and VASP agreed within 0.05 eV on a centre and 1 point on a share nine times in ten, but another choice of orbitals often changes a share by 10 to 60% of itself, and typically moves a centre by 0.1 eV, or by 0.3 for an early metal's d and 0.7 for a metal's p."}, "notes": ["Our DFT code projects the states on free atoms' orbitals, made orthogonal by Löwdin's method, and our own script averages over energy, so counts and shares are approximate.", "A shell's centre is the mean energy of the middle 80% of its filled states, over all its element's atoms, and its marks are the means around their 10% and 90% points. Its count includes its share of the bonds, so a formally empty shell has one too.", "Energies are from the Fermi level, and states are counted down to −12 eV, or −17 for V 3d. A shell may have gaps between its marks, so its centre is a mean and needn't be a level. Weight in a distant band can pull a mark far out, and the centre too.", "Densities of states are of both spins, and are converged to about 5%, except beside narrow peaks and in dips. Those at the Fermi level are averaged over about 0.1 eV, so beside a steep edge they take in its tail.", "The rest of the states lies in shells that aren't named, such as most elements' outer s, or in no orbital, as between the atoms. Most metals' empty p shells aren't projected on, so their neighbours' counts and shares take in part of that weight.", "The remaining notes are on the crystal's structure and ground state.", "r²SCAN puts the magnetic metals Cr, Fe and Co too low in energy beside many of their compounds, so one that has been made can seem unstable, most of all where that element is among its competing phases.", "r²SCAN can give a metal moments that are too large, or that the real one lacks, and can choose the wrong order."], "structure": {"cell": {"a": 5.942, "b": 8.375, "c": 4.165}, "sites": [["V", "4e", 0.25, 0.25, 0], ["V", "4h", 0.2427, 0, 0.5], ["V", "4j", 0, 0.2482, 0.5], ["Fe", "2a", 0, 0, 0], ["Rh", "2b", 0.5, 0, 0]], "relaxed_in": "r²SCAN", "starting_structure": "a calculated one from the Alexandria database"}, "values": {"filled_shells": {"V 3d": {"electrons_per_atom": 4.0, "centre_eV": -1.71, "lower_mark_eV": -3.9, "upper_mark_eV": -0.4}, "Fe 3d": {"electrons_per_atom": 6.8, "centre_eV": -2.47, "lower_mark_eV": -3.8, "upper_mark_eV": -0.9}, "Rh 4d": {"electrons_per_atom": 8.2, "centre_eV": -4.0, "lower_mark_eV": -4.8, "upper_mark_eV": -2.1}}, "states_at_the_fermi_level_per_eV_per_atom": 0.68, "mean_states_per_eV_per_atom_in_ranges_from_the_fermi_level": {"−1.5 to 0 eV": 1.24, "−0.3 to 0 eV": 0.73, "0 to 0.3 eV": 0.82, "0 to 1.5 eV": 1.08}, "shares_at_the_fermi_level_percent": {"V 3d": 73, "Fe 3d": 8, "Rh 4d": 5, "the rest": 14}, "states_at_the_fermi_level_per_eV_per_atom_of_its_element": {"V 3d": 0.66, "Fe 3d": 0.44, "Rh 4d": 0.27}}, "ground_state": {"method": "r²SCAN", "program": "our DFT code", "energy_above_hull_meV_per_atom": 42, "magnetic_order": "ferrimagnetic"}, "notes_on_the_results": {"notes": ["Within 1.5 eV of the Fermi level the density of states, per eV and atom and averaged over about 0.1 eV, is highest (1.79) at −0.60 eV. It stays above half of that from −2.12 to −0.33 eV, which reaches beyond those 1.5 eV. Within 1.5 eV of the Fermi level it is lowest (0.68) at the Fermi level."]}, "run_times": {"this_property": ["Our DFT code, r²SCAN single point with density of states (8 atoms, 576 k-points, 3,136-point k-mesh for the density of states, spin-polarised): 54 s on 16 vCPUs (AMD EPYC)."]}}